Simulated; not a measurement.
{"formula": "Cs3KSb2O5", "space_group": "Cm", "property": "refractive index and optical absorption", "method": {"name": "r²SCAN+rVV10 by independent particles, moved to HSE06's gap, without excitons, local fields, phonons or spin–orbit coupling", "program": "dft", "known_error": "In our tests on 54 crystals with direct gaps over 1.2 eV, it missed the refractive index measured below the gap by 3% on average, while Abbe numbers were about a quarter too high, and absorption near the edge was often only half the measured."}, "notes": ["Local fields, which are strong in a molecule or a molecular ion, would lower the index most along its bonds, and can halve the birefringence. If p, d or f levels of Sb form a band edge, spin–orbit coupling mixes them, which can brighten a weak or forbidden transition, though not one that parity forbids, and can shrink the spread between polarisations.", "The onsets share the error of HSE06's gap. In our tests on 31 oxides and halides of Zn, Cd, Ga, In, Ge, Sn or Sb, HSE06's gap was nearly always narrower than the measured one, by 0.55 eV on average.", "The remaining notes are on the crystal's structure and ground state.", "The gap in r²SCAN+rVV10 is typically 20 to 30% too narrow, by our tests."], "structure": {"cell": {"a": 10.647, "b": 6.636, "c": 7.881, "beta": 96.17}, "sites": [["Cs", "2a", 0, 0, 0], ["Cs", "2a", 0.3321, 0, 0.3426], ["Cs", "2a", 0.6637, 0, 0.6616], ["K", "2a", 0.9963, 0, 0.5003], ["Sb", "2a", 0.3536, 0, 0.8258], ["Sb", "2a", 0.6483, 0, 0.1843], ["O", "2a", 0.512, 0, 0.9888], ["O", "4b", 0.0923, 0.2767, 0.3092], ["O", "4b", 0.3964, 0.2228, 0.69]], "relaxed_in": "r²SCAN+rVV10", "starting_structure": "a calculated one from the Open Quantum Materials Database"}, "values": {"refractive_index_at_long_wavelengths": 1.82, "electronic_permittivity": 3.3, "refractive_index_at_589_nm": 1.87, "refractive_index_at_589_nm_by_polarisation": {"at 26° from a": 1.82, "along b": 1.89, "at 32° from c": 1.92}, "birefringence_at_long_wavelengths": 0.076, "birefringence_at_589_nm": 0.102, "abbe_number": 18, "onset_of_direct_absorption_at_1_per_μm_eV": 3.55, "onset_above_band_gap_eV": 0.05, "onset_of_direct_absorption_at_10_per_μm_eV": 3.97, "direct_absorption_at_589_nm_per_μm": 0, "efficiency_of_an_ideal_solar_cell_0.5_μm_thick_by_direct_absorption_percent": 1.0}, "ground_state": {"method": "r²SCAN+rVV10", "program": "dft", "energy_above_hull_meV_per_atom": 19, "magnetic_order": "none"}, "notes_on_the_results": {"notes": ["Every transition is moved up by 0.77 eV, which makes the least direct gap 3.50 eV, as in HSE06. That is also its band gap.", "The transition across r²SCAN+rVV10's least direct gap, at Γ, is weak: its Kane energy 2|p|²/m is 0.53 eV, as a mean over polarisations. The first transition at that point whose mean Kane energy is 1 eV or more lies 1.80 eV higher.", "Some polarisation reaches 1 per μm at 3.51 eV, and at 3.95 eV all of them do, a spread of 0.44 eV. The first polarisation lies at 18° from c and the last at 28° from a, 74° apart.", "Up to 10 eV, the mean ε₂, smoothed by 0.1 eV, has peaks of 2.2 at 4.2 eV, 2.3 at 5.1 eV, 2.8 at 7.3 eV and 3.6 at 8.3 eV."]}, "run_times": {"this_property": ["HSE06 single point with band energies (11 atoms, 36 k-points, bands at 3 k-points): 13 s on 16 vCPUs (AMD EPYC).", "r²SCAN+rVV10 single point with independent-particle optics (11 atoms, 72 k-points, 36-point k-mesh for the optics, 99 bands, k·p interpolation between the k-points): 30 s on 4 vCPUs (AMD EPYC).", "r²SCAN+rVV10 single point with independent-particle optics (11 atoms, 72 k-points, 1 k-point for the optics, 23 empty bands): 30 s on 4 vCPUs (AMD EPYC).", "Together these used 7.5 vCPU-minutes."]}}